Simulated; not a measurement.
{"formula": "Cu3N", "space_group": "Pm-3m", "property": "surface energy and band edges", "of": {"face": "(2 1 0)", "terminations": ["Cu, with Cu2N at 0.85 Å beneath it as cut", "Cu2N, with Cu at 0.85 Å beneath it as cut"]}, "method": {"name": "r²SCAN on a slab, with HSE06 for the band edges that are marked so", "program": "dft", "known_error": "In our tests on ten faces, ionisation energies were on average 0.4 eV off in HSE06 and 0.8 in r²SCAN, and up to 1.1 and 1.7 too low (MgO), and seven faces' affinities 0.3 and 0.4 eV off on average, and up to 0.9 and 1.2; the surface energy is untested."}, "notes": ["The band edges given are the crystal's own.", "The surface stress is rough: in our test on one face of a metal, it went from 0.8 to 1.9 N/m with the mesh and the thickness.", "The cut breaks 31.2 Cu–Cu (2.68 Å) and 9.4 Cu–N (1.89 Å) bonds per nm², for the two new faces together.", "The Cu–Cu pairs were taken for bonds by their distances alone. Here those atoms are at most weakly bonded to each other, so those pairs are better read as contacts.", "The slab's two sides differ, so its energy and stress are their means, and any pair of numbers is in the order of the terminations.", "The slab is bare and stoichiometric. A learned potential (PET-OMat) chose its cut and starting positions, from which r²SCAN relaxed it, with its middle held. A reconstruction may have been missed."], "caution": "Some of these results are doubtful; see the notes after them.", "structure": {"cell": {"a": 3.788}, "sites": [["Cu", "3c", 0, 0.5, 0.5], ["N", "1b", 0.5, 0.5, 0.5]], "relaxed_in": "r²SCAN", "starting_structure": "a measured one from the Crystallography Open Database", "slab": {"atoms": 80, "thickness_A": 16.9, "surface_cell": {"a": 7.58, "b": 8.47, "gamma": 90.0}}}, "values": {"mean_surface_energy_J_per_m2": 1.14, "ionisation_energy_eV": [4.83, 4.62], "electron_affinity_eV": [4.6, 4.38], "ionisation_energy_hse06_eV": [5.28, 5.03], "electron_affinity_hse06_eV": [4.41, 4.16], "work_function_eV": [4.87, 4.65], "mean_tensile_surface_stress_averaged_over_directions_N_per_m": 1.7, "outer_atoms_move_out_from_slab_middle_A": [{"Cu": {"least": -0.55, "greatest": -0.24}}, {"Cu": {"least": -1.05, "greatest": 0.25}, "N": -0.06}]}, "measured": ["Measured on Cu3N (Pm-3m): work function 5.06 eV."], "ground_state": {"method": "r²SCAN", "program": "dft", "energy_above_hull_meV_per_atom": 242, "magnetic_order": "none"}, "notes_on_the_results": {"notes": ["Relaxing forms new Cu–N bonds of 1.89 Å in place of severed ones, and doubles the face's cell.", "It moves Cu atoms by up to 2.8 Å, so the values are of a face that has rearranged, and may no longer end as it was cut.", "The slab has no gap, because its faces have states of their own or charge passes between them. Moments or a larger reconstruction could open a gap and lower the energy.", "HSE06 was run on a mesh that is coarse for a slab with no gap, so its band edges are less sure.", "The remaining notes are on the crystal's structure and ground state.", "Learned potentials relaxed some other structures of this formula and put them higher, and DFT didn't calculate them, so one may still be lower.", "In r²SCAN, a gap as narrow as this crystal's is often half the real one, or less."]}, "run_times": {"this_property": ["The learned potential PET-OMat, first guess at the structure, which DFT may not use (4 atoms): 10 s on 4 vCPUs (AMD EPYC).", "The learned potential PET-OMat, screening and relaxations of candidate slabs, 4 runs (at most 128 atoms): from 80 s (1 face) to 5.8 min (7 faces) on 16 vCPUs (AMD EPYC), summing to 12 min.", "r²SCAN single point, 15 runs: from 20 s (48 atoms, 16 k-points, cell with vacuum) to 5.9 min (80 atoms, 56 k-points, cell with vacuum) on 16 vCPUs, summing to 23 min.", "r²SCAN single point, 6 runs: from 6 s (8 atoms, 320 k-points) to 44 s (8 atoms, 2,025 k-points) on 4 vCPUs (AMD EPYC), summing to 2.2 min.", "r²SCAN relaxation in a fixed cell, 9 runs (cell with vacuum): from 15 s (32 atoms, 18 k-points, 4 steps) to 5.3 min (80 atoms, 25 k-points, 5 steps) on 16 vCPUs, summing to 14 min.", "HSE06 single point with band energies (4 atoms, 256 k-points, bands at 1 k-point): 6 s on 16 vCPUs (AMD EPYC).", "HSE06 single point, 2 runs: 4 s (4 atoms, 256 k-points) and 15 min (32 atoms, 18 k-points, cell with vacuum) on 16 vCPUs (AMD EPYC).", "HSE06 single point (56 atoms, 9 k-points, cell with vacuum): 33 min on 32 vCPUs (AMD EPYC).", "r²SCAN single point with band energies, 2 runs (4 atoms, bands at 1 k-point): 4 s (256 k-points) and 4 s (500 k-points) on 4 vCPUs (AMD EPYC).", "HSE06 single point, unfinished (48 atoms, 16 k-points, cell with vacuum): 5.0 h on 16 vCPUs (AMD EPYC).", "Together these used 115 vCPU-hours.", "These runs were for 4 cuts of its faces together."]}}